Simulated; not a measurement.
{"material": "amorphous Si₆₆Al₃₄ oxynitride with 65% N", "family": "silicate glasses and oxynitrides", "design": {"base": "Si", "second": "Al", "second_percent": 34, "third": null, "third_percent": 0, "fourth": null, "fourth_percent": 0, "nitrogen": 65}, "nominal_atomic_percent": {"Al": 14.28, "N": 37.7, "O": 20.3, "Si": 27.72}, "method": "One cell of this glass, which learned potentials quenched from the melt and DFT then relaxed. One cell's values scatter about the glass's. Springs kept the hot anions from pairing. So fast a quench leaves more disorder than a real glass has, and the composition may really crystallise or unmix. VASP then calculated the cells in r²SCAN+rVV10 at one k-point, without spin. A cell counts as relaxed if no force is over 0.15 eV/Å. A learned potential proposes how the ions follow a strain or a field, and directions in which it slides are pinned. That can leave one cell's modulus a fifth too high. The moduli are Voigt's averages, an upper bound. Neighbours are counted within 1.32 times the cation's usual distance to its three nearest anions, and their means are over the cations. The mean bond length averages each kind of bond's median. The formation energy is from the elements' crystals and molecules, whose runs had their own cutoff and k-meshes, with no correction. The electrons' responses are plain r²SCAN's. The spectrum is of independent electrons on a finer mesh, with the empty bands raised by HSE06's shift. Tauc's line is fitted where α is 30,000 to 200,000 per cm, and no gap is given where it ends well below the cells' lowest transitions. The index is at 633 nm, from ε∞ in a finite field, with that spectrum's dispersion.", "check_against_measurements": {"summary": "Against measurements on dense films and bulk glasses of oxides and oxynitrides, this method's mean error, and its root-mean-square error in a change, were: density 1% low and 5% (45 cases); Young's modulus 18% low and 21% (29 cases); index 1% high and 3% (34 cases); dielectric constant κ 3% low and 37% (76 cases); Tauc gap 13% low and 23% (31 cases, and 1 with no value). Over amorphous materials of all sorts, they were 1% high and 2% for 50 bond lengths, and 1% high and 13% for 53 coordination numbers. No formation energy or thermal conductivity was compared.", "properties": {"density": {"bar": "met", "least_change_taken_as_resolved": "12%"}, "Young's modulus": {"bar": "missed, with an error in a change of 21% (23% among films), against a bar of 11% and 64% for predicting no change", "least_change_taken_as_resolved": "26%"}, "refractive index": {"bar": "missed, with an error in a change of 4.1% among films, against a bar of 3.5% and 19% for predicting no change", "least_change_taken_as_resolved": "7%"}, "dielectric constant κ": {"bar": "missed, with an error in a change of 37% (45% among films), against a bar of 15% and 90% for predicting no change", "least_change_taken_as_resolved": "57%"}, "Tauc gap": {"bar": "missed, with an error in a change of 23%, against a bar of 9% and 39% for predicting no change", "least_change_taken_as_resolved": "26%"}, "mean bond length": {"bar": "missed, with an error in a change of 2.7% among films, against a bar of 2% and 22% for predicting no change", "least_change_taken_as_resolved": "4%"}, "mean coordination number": {"bar": "missed, with an error in a change of 13% (15% among films), against a bar of 10% and 69% for predicting no change", "least_change_taken_as_resolved": "17%"}}}, "atoms_in_the_cell": {"Al": 15, "N": 37, "O": 21, "Si": 27}, "density_g_per_cm3": 2.978, "youngs_modulus_gpa": 202.153, "mean_coordination": 4.19, "mean_bond_length_angstrom": 1.777, "formation_energy_ev_per_atom": -1.796, "static_dielectric_constant": 8.321, "refractive_index": 1.883, "tauc_gap_ev": 5.27, "bulk_modulus_gpa": 144.948, "shear_modulus_gpa": 79.741, "electronic_dielectric_constant": 3.462, "hse06_gap_between_levels_at_gamma_ev": 4.433, "failures": [], "structure_from_the_learned_potential": {"cubic_cell_side_angstrom": 10.41, "positions_angstrom": {"Al": [[2.907, 4.94, 1.081], [10.289, 6.046, 2.55], [4.178, 3.61, 5.921], [0.992, 6.535, 10.28], [7.387, 8.93, 9.718], [1.282, 3.795, 8.8], [2.694, 9.46, 9.785], [8.329, 7.254, 7.637], [8.068, 3.822, 1.567], [2.639, 1.501, 0.603], [0.007, 9.771, 9.879], [2.4, 0.033, 6.305], [2.924, 7.517, 5.84], [4.017, 2.644, 8.498], [1.193, 8.496, 7.71]], "N": [[0.927, 4.212, 6.834], [4.965, 5.286, 5.684], [6.4, 8.93, 4.756], [1.632, 6.068, 1.772], [8.857, 1.385, 6.951], [9.164, 9.253, 5.477], [10.227, 9.688, 2.613], [7.966, 7.103, 9.374], [4.894, 4.607, 2.881], [7.216, 5.458, 1.283], [9.567, 7.051, 1.207], [2.896, 3.089, 1.834], [0.402, 7.096, 3.952], [7.741, 2.979, 3.207], [1.42, 0.058, 0.445], [4.996, 9.62, 2.459], [7.783, 8.678, 2.772], [2.476, 0.817, 2.892], [4.848, 6.225, 8.515], [2.815, 3.193, 4.767], [10.338, 10.117, 8.061], [1.524, 8.803, 5.853], [1.346, 1.569, 6.599], [4.596, 7.911, 6.455], [2.216, 6.61, 7.353], [3.135, 6.693, 4.175], [0.486, 2.77, 4.072], [5.109, 1.807, 3.472], [3.891, 10.189, 5.12], [5.757, 2.164, 8.695], [5.784, 8.291, 0.121], [10.347, 2.563, 9.018], [10.039, 7.129, 6.78], [7.903, 2.651, 0.133], [2.399, 5.1, 9.735], [6.565, 2.486, 5.888], [6.584, 0.218, 0.081]], "O": [[2.623, 2.406, 9.471], [7.058, 6.591, 6.702], [0.882, 8.192, 9.505], [9.187, 4.687, 0.023], [3.259, 7.835, 10.056], [3.57, 4.131, 7.612], [0.222, 5.595, 8.833], [5.612, 6.878, 3.113], [5.877, 10.354, 6.964], [9.523, 4.499, 2.678], [5.334, 2.672, 0.871], [4.181, 1.965, 6.804], [7.694, 0.695, 4.234], [2.307, 8.648, 2.436], [7.907, 9.114, 7.89], [8.151, 3.775, 7.96], [8.908, 9.405, 0.256], [8.924, 3.755, 5.441], [4.522, 5.962, 0.781], [2.606, 9.724, 8.033], [3.903, 0.165, 0.185]], "Si": [[9.286, 3.378, 3.888], [5.757, 1.531, 7.115], [0.647, 5.823, 7.256], [7.963, 9.526, 4.307], [2.075, 2.517, 3.367], [8.392, 6.191, 0.241], [1.367, 9.982, 2.182], [4.719, 7.159, 9.949], [8.923, 10.066, 7.015], [4.642, 2.992, 2.317], [6.112, 8.512, 3.151], [5.743, 5.711, 1.878], [5.198, 9.338, 5.855], [8.881, 3.374, 9.396], [9.18, 8.712, 1.78], [6.465, 1.861, 10.24], [5.297, 9.818, 0.747], [6.736, 1.99, 4.138], [4.088, 0.314, 3.527], [8.127, 2.904, 6.577], [1.947, 7.203, 3.095], [0.046, 8.074, 5.319], [1.32, 3.029, 5.675], [0.051, 1.434, 7.714], [3.254, 5.619, 8.33], [5.481, 6.516, 6.863], [4.528, 5.785, 4.146]]}}, "structure_relaxed_by_dft": {"cubic_cell_side_angstrom": 10.4, "positions_angstrom": {"Al": [[2.89, 4.929, 1.076], [10.274, 6.044, 2.553], [4.151, 3.615, 5.932], [0.969, 6.524, 10.28], [7.377, 8.917, 9.711], [1.284, 3.79, 8.79], [2.687, 9.438, 9.78], [8.32, 7.254, 7.633], [8.075, 3.816, 1.556], [2.646, 1.494, 0.605], [0.008, 9.763, 9.868], [2.411, 0.036, 6.309], [2.925, 7.512, 5.841], [4.005, 2.636, 8.485], [1.185, 8.479, 7.702]], "N": [[0.915, 4.205, 6.828], [4.959, 5.273, 5.683], [6.396, 8.91, 4.746], [1.624, 6.065, 1.771], [8.845, 1.392, 6.96], [9.16, 9.258, 5.466], [10.216, 9.689, 2.612], [7.956, 7.096, 9.367], [4.91, 4.592, 2.887], [7.211, 5.449, 1.284], [9.565, 7.05, 1.198], [2.892, 3.097, 1.831], [0.404, 7.095, 3.949], [7.736, 2.97, 3.191], [1.415, 0.065, 0.445], [4.989, 9.61, 2.457], [7.777, 8.67, 2.764], [2.481, 0.819, 2.882], [4.851, 6.21, 8.512], [2.804, 3.209, 4.762], [10.325, 10.103, 8.049], [1.531, 8.801, 5.844], [1.346, 1.567, 6.593], [4.594, 7.904, 6.46], [2.208, 6.605, 7.345], [3.135, 6.688, 4.174], [0.482, 2.743, 4.057], [5.101, 1.803, 3.463], [3.89, 10.178, 5.114], [5.748, 2.17, 8.677], [5.797, 8.254, 0.159], [10.343, 2.559, 9.019], [10.035, 7.144, 6.784], [7.887, 2.649, 0.123], [2.387, 5.097, 9.727], [6.562, 2.497, 5.876], [6.575, 0.208, 0.06]], "O": [[2.618, 2.405, 9.467], [7.057, 6.591, 6.689], [0.895, 8.189, 9.506], [9.186, 4.679, 0.041], [3.268, 7.823, 10.043], [3.558, 4.131, 7.614], [0.212, 5.592, 8.825], [5.602, 6.872, 3.1], [5.886, 10.355, 6.941], [9.518, 4.494, 2.679], [5.324, 2.659, 0.86], [4.168, 1.965, 6.789], [7.675, 0.699, 4.259], [2.297, 8.638, 2.423], [7.898, 9.108, 7.884], [8.158, 3.788, 7.95], [8.901, 9.4, 0.251], [8.921, 3.752, 5.426], [4.507, 5.931, 0.782], [2.596, 9.716, 8.03], [3.9, 0.152, 0.186]], "Si": [[9.276, 3.359, 3.875], [5.752, 1.542, 7.097], [0.635, 5.818, 7.246], [7.955, 9.519, 4.297], [2.079, 2.516, 3.364], [8.381, 6.183, 0.245], [1.367, 9.981, 2.172], [4.727, 7.142, 9.948], [8.908, 10.063, 7.007], [4.642, 2.986, 2.308], [6.108, 8.503, 3.141], [5.737, 5.701, 1.872], [5.196, 9.327, 5.848], [8.877, 3.372, 9.388], [9.173, 8.71, 1.774], [6.454, 1.855, 10.215], [5.299, 9.797, 0.748], [6.725, 1.997, 4.134], [4.092, 0.312, 3.522], [8.119, 2.91, 6.566], [1.947, 7.192, 3.09], [0.052, 8.081, 5.31], [1.308, 3.026, 5.668], [0.055, 1.434, 7.712], [3.248, 5.621, 8.33], [5.478, 6.502, 6.855], [4.526, 5.772, 4.142]]}}, "run_times": ["melt and quench on the learned potential PET-MAD-S 1.6 (with VASP's single points, to correct its pressure), 6 runs (100 atoms): 3,078 to 6,286 s each on 4 vCPUs (AMD EPYC, Intel Xeon).", "r²SCAN+rVV10 relaxation in VASP, 6 runs (100 atoms): 209 to 609 s each on 16 vCPUs (AMD EPYC, Intel Xeon).", "r²SCAN response to a field in VASP, 4 runs (100 atoms): 680 to 1,064 s each on 16 vCPUs (AMD EPYC, Intel Xeon).", "r²SCAN+rVV10 force constants in VASP, 4 runs (100 atoms): 308 to 628 s each on 16 vCPUs (AMD EPYC, Intel Xeon).", "r²SCAN+rVV10 elastic constants in VASP, 5 runs (100 atoms): 467 to 769 s each on 16 vCPUs (AMD EPYC, Intel Xeon).", "HSE06 levels in VASP, 4 runs (100 atoms): 90 to 108 s each on 16 vCPUs (AMD EPYC).", "r²SCAN optical spectrum in VASP, 4 runs (100 atoms): 282 to 530 s each on 16 vCPUs (AMD EPYC, Intel Xeon).", "r²SCAN+rVV10 elastic constants in VASP, with no result: 771 s on 16 vCPUs (AMD EPYC)."]}